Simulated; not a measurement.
{"formula": "C20H16Cu2N4O21V8", "space_group": "P-1", "property": "effective masses", "method": {"name": "r²SCAN+rVV10 without spin–orbit coupling or phonons, as the bare bands' conductivity masses, averaged over each edge's carriers at 300 K", "program": "The DFT code and BoltzTraP2 26.3.1"}, "notes": ["A carrier's mass is the harmonic mean over directions.", "The distance to the next band is the least at one k-point, among the states within 0.1 eV of the edge.", "A density-of-states mass is that of one band with both spins which would hold as many carriers.", "The moments are held in their order, which a real crystal may have lost at 300 K. Another order, even of nearly the same energy, can halve or double a heavy mass.", "Values are capped at 50 mₑ. A heavier mass is only rough, and the interpolation's noise can make it far too light.", "Coordinates of k are in the reciprocal axes of the conventional cell.", "The remaining notes are on the crystal's structure and ground state.", "r²SCAN binds monovalent Cu in oxides too weakly against divalent Cu and the metal, by about 0.1 eV for each Cu atom in our test against measurement. So it makes Cu₂O unstable against CuO and Cu, though the real one is stable.", "Without a U, the gap in r²SCAN+rVV10 of a compound with moments on an open d shell can be several times too narrow.", "r²SCAN+rVV10 can choose the wrong magnetic order, or give one to a crystal that really has none."], "caution": "Some of these results are doubtful; see the notes after them.", "structure": {"cell": {"a": 7.981, "b": 9.488, "c": 11.527, "alpha": 86.08, "beta": 72.51, "gamma": 73.25}, "sites": [["N", "2i", 0.3505, 0.5481, 0.3216], ["N", "2i", 0.4398, 0.4146, 0.8926], ["H", "2i", -0.0084, 0.6977, 0.0613], ["H", "2i", 0.1039, 0.6247, 0.4534], ["H", "2i", 0.1207, 0.4679, 0.1636], ["H", "2i", 0.1542, 0.737, 0.8466], ["H", "2i", 0.178, 0.4292, 0.599], ["H", "2i", 0.2974, 0.743, 0.6622], ["H", "2i", 0.4106, 0.2903, 0.0472], ["H", "2i", 0.4871, 0.2411, 0.5396], ["Cu", "2i", 0.3161, 0.7076, 0.2043], ["V", "2i", 0.1118, 0.0839, 0.6224], ["V", "2i", 0.1284, 0.1751, 0.319], ["V", "2i", 0.1997, 0.0046, 0.0359], ["V", "2i", 0.4696, 0.0288, 0.7535], ["C", "2i", 0.1171, 0.6173, 0.013], ["C", "2i", 0.1884, 0.4912, 0.0709], ["C", "2i", 0.2082, 0.6401, 0.8936], ["C", "2i", 0.2338, 0.5404, 0.4308], ["C", "2i", 0.2775, 0.4304, 0.5115], ["C", "2i", 0.3498, 0.391, 0.0068], ["C", "2i", 0.3712, 0.5369, 0.8356], ["C", "2i", 0.4314, 0.6643, 0.6352], ["C", "2i", 0.4476, 0.3272, 0.4782], ["C", "2i", 0.4846, 0.5533, 0.7125], ["O", "1a", 0, 0, 0], ["O", "2i", 0.0324, 0.3468, 0.3175], ["O", "2i", 0.0585, 0.7914, 0.284], ["O", "2i", 0.0593, 0.9224, 0.6272], ["O", "2i", 0.1458, 0.1177, 0.1543], ["O", "2i", 0.1559, 0.147, 0.4783], ["O", "2i", 0.3066, 0.8377, 0.068], ["O", "2i", 0.3162, 0.0483, 0.6678], ["O", "2i", 0.3394, 0.0738, 0.9091], ["O", "2i", 0.3897, 0.1448, 0.2575], ["O", "2i", 0.4018, 0.861, 0.2944]], "relaxed_in": "r²SCAN+rVV10", "starting_structure": "a measured one from the Crystallography Open Database"}, "values": {"electron_mass_mₑ": 39, "electron_masses_by_direction_mₑ": {"at 14° from [1−10]": 21, "at 21° from [011]": "over 50", "at 22° from [110]": "over 50"}, "electron_mass_within_layers_mₑ": 44, "electron_density_of_states_mass_mₑ": 10, "effective_density_of_conduction_states_at_300_K_per_cm3": 7.9e+20, "conduction_bottom_at": "near k = (0.16, 0.2, −0.37)", "distance_to_the_next_conduction_band_of_its_spin_eV": 0.0, "distance_to_the_conduction_bottom_of_the_other_spin_eV": 0.34, "hole_mass_mₑ": 3.2, "hole_masses_by_direction_mₑ": {"at 5° from c": 1.9, "at 12° from a": 2.5, "normal to the ac plane": "over 50"}, "hole_mass_within_layers_mₑ": 2.1, "hole_density_of_states_mass_mₑ": 2.6, "effective_density_of_valence_states_at_300_K_per_cm3": 1.1e+20, "valence_top_at": "Γ", "distance_to_the_next_valence_band_of_its_spin_eV": 0.12, "distance_to_the_valence_top_of_the_other_spin_eV": 1.4}, "ground_state": {"method": "r²SCAN+rVV10", "program": "dft", "energy_above_hull_meV_per_atom": 176, "magnetic_order": "ferrimagnetic"}, "notes_on_the_results": {"notes": ["Electrons, whose edge lies at a point near k = (0.16, 0.2, −0.37): 21.0 mₑ at 14° from [1−10], 51 at 21° from [011] and 95 at 22° from [110], with a harmonic mean of 38.6. Within the layers the mass runs from 33.5 mₑ at 18° from [101] to 62 at 4° from [10−1], with a harmonic mean of 43.5, or 40.1 with the heavier counted as 50. Their density-of-states mass, that of one band with both spins which would hold as many carriers as all their valleys do, is 9.96 mₑ. At the edge's own wavevector, the next band of its spin lies 0.03 eV higher. Among the states within 0.1 eV of the edge, that vertical distance falls to zero. The other spin's edge lies about 0.34 eV higher.", "Holes, whose edge lies at Γ: 1.87 mₑ at 5° from c, 2.52 at 12° from a and 4100 normal to the ac plane, with a harmonic mean of 3.22. Within the layers the mass runs from 1.87 mₑ at 5° from c to 2.52 at 12° from a, with a harmonic mean of 2.15. Their density-of-states mass, that of one band with both spins which would hold as many carriers as all their valleys do, is 2.63 mₑ. At the edge's own wavevector, the next band of its spin lies 0.30 eV lower. Among the states within 0.1 eV of the edge, that vertical distance falls to about 0.12 eV. The other spin's edge lies about 1.40 eV lower.", "HSE06 puts the conduction bottom at zone-boundary point k = (0.5, 0.5, 0.5), so the electrons' masses may differ from these.", "The gap of these bands, 0.27 eV, is well under HSE06's, 1.91, but HSE06 can overstate the gaps of such compounds, so either may be the nearer.", "The real crystal may be a metal, without these band edges."], "on_the_method": {"known_error": "We have no test on magnets or on bands as narrow as its electrons' and holes', whose masses depend strongly on the functional, and whose real carriers often hop as small polarons."}}, "run_times": {"this_property": ["r²SCAN+rVV10 single point with band energies, 8 runs (71 atoms, 60 k-points, spin-polarised): from 69 s (bands at 1 k-point) to 4.1 min (bands at 210 k-points) on 16 vCPUs, summing to 24 min.", "BoltzTraP2, band interpolation and Boltzmann transport (71 atoms, 6 bands, 302 irreducible k-points): 4 s on 4 vCPUs (Intel Xeon).", "Together these used 6.5 vCPU-hours."]}}